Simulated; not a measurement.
{"formula": "ScMgIn", "space_group": "P6_3/mmc", "property": "relaxed structure and formation energy", "method": {"name": "r²SCAN", "program": "dft", "known_error": "On alloys and other crystals with few anions or none in our tests, it missed measured formation enthalpies by 0.05 eV per atom and volumes by 1.5% on average. Its competing phases and elements may have used any of our builds. Put on one zero, their energies agreed within 0.13 meV per atom in nine of ten, but about one magnetic run in fifty ended in another state."}, "notes": ["A learned potential took the relaxation's first steps, and DFT finished it. No distortion of lower symmetry was looked for, except any that an order of spins or orbitals brings, so the crystal may be unstable against one.", "The hull is built from a list of measured and predicted phases of these elements, in the same method. Most of those were relaxed by a learned potential and then loosely by DFT, which in a few left the potential's cell as it was.", "In our tests the cohesive energies of 22 transition metals missed by 0.4 eV per atom on average, and a compound carries its elements' errors in proportion.", "The states at the Fermi level are averaged over about 0.1 eV.", "The formation energy is relative to hcp Sc (ferromagnetic in r²SCAN, unlike the real metal; the moments lower that metal by about 40 meV per Sc atom), hcp Mg and tetragonal In."], "caution": "Some of these results are doubtful; see the notes after them.", "structure": {"cell": {"a": 5, "c": 6.114}, "sites": [["Sc", "2c", "1/3", "2/3", 0.25], ["Mg", "2a", 0, 0, 0], ["In", "2d", "1/3", "2/3", 0.75]], "relaxed_in": "r²SCAN", "before_relaxation": {"source": "a calculated one from the Open Quantum Materials Database", "space_group": "P6_3/mmc", "cell": {"a": 5.012, "c": 6.127}, "sites": [["Sc", "2c", "1/3", "2/3", 0.25], ["Mg", "2a", 0, 0, 0], ["In", "2d", "1/3", "2/3", 0.75]]}}, "values": {"formation_energy_eV_per_atom": -0.388, "energy_above_hull_meV_per_atom": 0, "cohesive_energy_eV_per_atom": 3.1, "band_gap_eV": 0.0, "states_at_fermi_level_per_eV_per_atom": 0.2, "unenhanced_sommerfeld_coefficient_mJ_per_K2_per_mol_of_atoms": 0.46, "density_g_per_cm3": 4.62, "volume_Å3_per_atom": 22.06, "magnetic_order": "none", "dimensions_of_bonding": 3, "is_polar": false, "nearest_neighbours_Å": {"Sc–In": 2.89, "Mg–Mg": 3.06}, "neighbours": {"Sc": "5 In (3 at 2.89 and 2 at 3.06 Å) and 6 Mg at 3.27 Å", "Mg": "2 Mg at 3.06 Å, 6 Sc at 3.27 Å and 6 In at 3.27 Å", "In": "5 Sc (3 at 2.89 and 2 at 3.06 Å) and 6 Mg at 3.27 Å"}, "lowest_mixture_of_other_formulas": [{"formula": "ScMg2In", "space_group": "P4/mmm", "share_of_atoms": 0.667, "formation_energy_eV_per_atom": -0.302, "structure_is_from": "Alexandria"}, {"formula": "ScIn", "space_group": "P4/mmm", "share_of_atoms": 0.333, "formation_energy_eV_per_atom": -0.556, "structure_is_from": "the Materials Project"}], "energy_above_that_mixture_meV_per_atom": -2}, "notes_on_the_results": {"notes": ["Another structure of this formula, one from Alexandria in space group P6_3/mmc too but with its atoms arranged differently, lies 6 meV per atom above the crystal.", "Not all of this formula's structures in our list were calculated, and another may lie nearer to the crystal in energy than the one that is 6 meV per atom higher.", "The relaxed crystal is itself among the listed phases, one from OQMD.", "No lower state came from starting with parallel spins.", "Its electrons could fill whole bands, but these overlap the next by at least 1.69 eV."]}, "run_times": {"relaxation_and_ground_state": ["The learned potential PET-MAD, first guess at the structure, which DFT may not use (6 atoms): 11 s on 4 vCPUs (Intel Xeon).", "r²SCAN single point, 5 runs (6 atoms): from 8 s (294 k-points, spin-polarised, light settings) to 16 s (800 k-points) on 4 vCPUs (AMD EPYC), summing to 60 s.", "r²SCAN relaxation (6 atoms, 384 k-points, 4 steps): 13 s on 4 vCPUs (AMD EPYC).", "r²SCAN single point with band energies (6 atoms, 448 k-points, bands at 150 k-points): 12 s on 4 vCPUs (AMD EPYC).", "Together these used 6.4 vCPU-minutes."]}}